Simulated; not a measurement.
{"formula": "InGaF4", "space_group": "C2/c", "property": "electronic permittivity and Born charges", "method": {"name": "HSE06 perturbation theory, with the ions held, on the structure from r²SCAN", "program": "dft", "known_error": "In our tests of HSE06 on 19 crystals without moments, the electronic permittivity was typically 2% from the measured one, and at worst 35% too low."}, "notes": ["The indices and the reflectance, at normal incidence, hold well below the gap and above the vibrations, and the polarisability is by Clausius and Mossotti's relation. A single permittivity is a mean over directions, and the single index and the reflectance follow from the mean electronic permittivity. The principal indices are listed lowest first, and the birefringence is their spread.", "Tensors have x along a and y in the plane of a and b, and a Born tensor is that of the atom at its site's listed position, with a row for each direction of the field. An element's sites are numbered in the structure's order.", "The structure's stability wasn't tested in HSE06.", "The remaining notes are on the crystal's structure and ground state.", "The gap of a halide in r²SCAN is typically 25 to 35% too narrow, by our tests."], "values": {"electronic_permittivity": 3.27, "refractive_index": 1.81, "principal_refractive_indices": [1.692, 1.824, 1.906], "birefringence": 0.214, "reflectance_below_the_gap": 0.083, "electronic_polarisability_Å3_per_formula_unit": 8.79, "electronic_permittivity_tensor": [[2.95, 0, -0.24], [0, 3.33, 0], [-0.24, 0, 3.55]], "born_charges_e": [{"site": "In", "mean": 1.93, "tensor": [[1.86, 0, -0.08], [0, 2.3, 0], [-0.12, 0, 1.64]]}, {"site": "Ga", "mean": 3.42, "tensor": [[3.69, 0.08, 0.11], [-0.02, 3.27, 0.2], [0.01, 0.05, 3.3]]}, {"site": "F1", "mean": -1.41, "tensor": [[-1.64, 0.29, -0.03], [0.38, -1.51, 0.32], [0.02, 0.36, -1.09]]}, {"site": "F2", "mean": -1.26, "tensor": [[-1.14, 0.16, 0.02], [0.16, -1.27, -0.48], [0.03, -0.46, -1.38]]}]}, "structure": {"cell": {"a": 13.333, "b": 5.036, "c": 5.349, "beta": 108.03}, "sites": [["In", "4e", 0, 0.2327, 0.25], ["Ga", "4c", 0.25, 0.25, 0], ["F", "8f", 0.1131, 0.3744, 0.9171], ["F", "8f", 0.2107, 0.0458, 0.6795]], "relaxed_in": "r²SCAN", "starting_structure": "a calculated one from the Open Quantum Materials Database"}, "ground_state": {"method": "r²SCAN", "program": "dft", "energy_above_hull_meV_per_atom": 0, "magnetic_order": "none"}, "run_times": {"this_property": ["HSE06 single point (12 atoms, 36 k-points): 17 s on 16 vCPUs (Intel Xeon).", "HSE06 DFPT permittivity and Born charges with their ground state (12 atoms, 36 k-points, further k-points of its own for the field's response): 34 s on 16 vCPUs (AMD EPYC).", "Together these used 14 vCPU-minutes."]}}